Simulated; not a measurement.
{"formula": "Fe4Co", "space_group": "Fmmm", "property": "magnetocrystalline anisotropy and orbital moments", "method": {"name": "r²SCAN with spin–orbit coupling, in the projected form, by second variation, summed by tetrahedra", "program": "dft", "known_error": "On 20 ferromagnetic metals in our tests, given their measured structures and orders, it had the measured easy direction for 16 and the anisotropy constant within a factor of two for 10, but another order can reverse its sign. r²SCAN has no unique form for spins that can tilt. On 60 random magnets with small cells, in the DFT code but with smearing, older PAW data and coarser k-meshes, the spin–orbit part in its multicollinear form, which we trust less, differed from the projected form's by a median of 21%, and had the other sign for 6. In the projected form, second variation came within 10% of self-consistent runs for 56 of the 58 of those that had both."}, "notes": ["The anisotropy is for 0 K, and includes the dipolar energy. We haven't tested the orbital moments against measurements.", "An element's sites are numbered as they come in the structure.", "The remaining notes are on the crystal's structure and ground state.", "r²SCAN puts the magnetic metals Cr, Fe and Co too low in energy beside many of their compounds, so one that has been made can seem unstable, most of all where that element is among its competing phases.", "r²SCAN can give a metal moments that are too large, or that the real one lacks, and can choose the wrong order."], "caution": "Some of these results are doubtful; see the notes after them.", "structure": {"cell": {"a": 2.848, "b": 4.03, "c": 20.072}, "sites": [["Fe", "8i", 0, 0, 0.1997], ["Fe", "8i", 0, 0, 0.4015], ["Co", "4a", 0, 0, 0]], "relaxed_in": "r²SCAN", "starting_structure": "a calculated one from the Alexandria database"}, "values": {"anisotropy_constant_MJ_per_m3": 0.015, "anisotropy_energy_meV_per_magnetic_atom": 0.0011, "easy_axis": "a", "hard_axis": "c", "direction_is_clear_of_the_k_point_error": false, "spin_magnetisation_T": 2.53, "orbital_moments_μB": {"spins along a": {"Fe1": 0.047, "Fe2": 0.049, "Co": 0.075}, "spins along b": {"Fe1": 0.047, "Fe2": 0.048, "Co": 0.071}}}, "ground_state": {"method": "r²SCAN", "program": "dft", "energy_above_hull_meV_per_atom": 44, "magnetic_order": "ferromagnetic"}, "notes_on_the_results": {"notes": ["Spin–orbit coupling is added to the collinear state by second variation. In r²SCAN the spin moments within atomic spheres are Fe1 2.79, Fe2 2.81, Co 2.03 μB. The magnetic atoms are taken to be those of Fe1, Fe2 and Co.", "The easiest direction comes out as a. Spins along b cost 0.0011 meV per magnetic atom more, and along c, the hardest, 0.0150. The barrier between the first two is K = 0.0146 MJ/m³, to within about 0.0295 from the k-points and how they are summed. K is too near its error, so which direction is easier isn't settled.", "In meV per magnetic atom, the energy along b less that along a is made of +0.0011 from spin–orbit coupling in second variation with smearing, +0.0001 from removing the smearing and −0.0001 from the dipolar fields between the atoms (without a sample's shape). Half the change in each element's spin–orbit energy is Fe −0.0030, Co +0.0042. That splits what two elements cause together equally between them, and would add up to the first part if second order were exact.", "Orbital moments are means over a site's atoms, projected on orthogonalised (Löwdin) atomic orbitals, in second variation, and positive where parallel to the atom's spin.", "The anisotropy field 2|K|/M would be 0.0145 T and the hardness 0.05, but no field, magnetic hardness or energy product is given as a value, since K's sign isn't settled.", "The elements' parts nearly cancel, so second variation may be far off a self-consistent result.", "The dipolar part is summed over the spin density of the run without spin–orbit coupling. It leaves out each atom's field on itself, taking an atom to be all the points that lie nearest to it. With touching spheres as the atoms, it would be −0.0002 meV per magnetic atom, in place of −0.0001.", "In its projected form, r²SCAN sees the spin density only along the direction that is being tested, so a tilt of the spins away from that direction has no exchange field.", "The finest k-mesh has 5,400 points. The directions' energies are summed on it by tetrahedra, which have no smearing but converge more slowly with the k-mesh. The density, the spin and orbital moments and the elements' shares have a Gaussian smearing of 0.1 eV. The PAW data and the cutoff, of 561 eV, are the defaults of the DFT code.", "The remaining notes are on the crystal's structure and ground state.", "The crystal lies 44 meV per atom above another structure of this formula, one from Alexandria in space group I4/mmm."]}, "run_times": {"this_property": ["r²SCAN single point (5 atoms, 675 k-points, spin-polarised): 10 s on 4 vCPUs (Intel Xeon).", "NumPy and SciPy, dipolar sum over the spin density: 1 s on 4 vCPUs (Intel Xeon).", "r²SCAN single point with force-theorem magnetic anisotropy, continued from the converged state (5 atoms, 675 k-points, 5,400-point k-mesh for the non-self-consistent bands, spin-polarised): 95 s on 4 vCPUs (Intel Xeon).", "Together these used 7.1 vCPU-minutes."]}}